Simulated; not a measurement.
{"formula": "PrMgNi4H4", "space_group": "Pmn2_1", "property": "Bader charges", "method": {"name": "r²SCAN, with Bader's analysis of the density", "program": "our DFT code", "known_error": "In our tests on ten compounds of lanthanides with 4f in the core, our DFT code's charge on the lanthanide was 0.03 to 0.08 e higher than VASP's, and no other element's differed by more."}, "notes": ["Sites are numbered by element in the order of the structure's list, and are given only where an element's atoms differ by 0.05 e or more.", "A Bader charge is not an oxidation state: in a salt it's usually smaller, and in an alloy it also counts how the atoms share the space.", "Our own script averages the atoms' charges, and gives any maximum of the density on a bond between two like atoms of a non-metal or metalloid to those atoms.", "Electrons between the atoms, as in an electride, count as an atom's unless the density has a maximum there.", "The remaining notes are on the crystal's structure and ground state.", "Pr is calculated as trivalent, with its 4f electrons held in the core, so their moment and levels are left out. Its PAW file is pslibrary's, regenerated with an added f projector that was set by agreement with VASP."], "caution": "The crystal's structure or ground state is in some doubt; see the notes after the results.", "structure": {"cell": {"a": 5.068, "b": 5.453, "c": 7.35}, "sites": [["Pr", "2a", 0, 0.2056, 0], ["Mg", "2a", 0, 0.6872, 0.2224], ["Ni", "2a", 0, 0.0535, 0.6195], ["Ni", "2a", 0, 0.5061, 0.6025], ["Ni", "4b", 0.242, 0.2727, 0.3797], ["H", "2a", 0, 0.5702, 0.8199], ["H", "2a", 0, 0.779, 0.5104], ["H", "4b", 0.2533, 0.0143, 0.2552]], "relaxed_in": "r²SCAN", "starting_structure": "a calculated one from the Open Quantum Materials Database"}, "values": {"mean_charges_e": {"Pr": 1.57, "Mg": 1.58, "Ni": -0.32, "H": -0.47}, "charges_of_unlike_sites_e": {"Ni1": -0.14, "Ni2": -0.37, "Ni3": -0.38, "H1": -0.4, "H2": -0.49, "H3": -0.49}, "mean_basin_volumes_Å3": {"Pr": 18.3, "Mg": 6.1, "Ni": 14.2, "H": 5.1}}, "ground_state": {"method": "r²SCAN", "program": "our DFT code", "energy_above_hull_meV_per_atom": 84, "magnetic_order_without_4f_moments": "antiferromagnetic"}, "notes_on_the_results": {"notes": ["The remaining notes are on the crystal's structure and ground state.", "DFT often gives a metal weak moments, outside its 4f shells, that the real one lacks, so this one's may not be real."]}, "run_times": {"this_property": ["Our DFT code, r²SCAN single point with Bader charges (40 atoms, 210 k-points, spin-polarised): 2.3 min on 16 vCPUs (AMD EPYC)."]}}